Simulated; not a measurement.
{"formula": "Y4CuAg", "space_group": "P4/mmm", "property": "Bader charges", "method": {"name": "r²SCAN, with Bader's analysis of an all-electron density by linearised augmented plane waves (LAPW), on the structure that was relaxed by PAW", "program": "The DFT code, after a first analysis in the DFT code", "known_error": "LAPW is used since a first analysis by PAW showed a very flat density between the atoms. There a small change of the density can create, remove or multiply the electrons outside the atoms, and the DFT code warns that even a small error or strain can change an atom's charge by over 1 e. We give no figure for LAPW's own error, and these values are for one functional, one volume and one k-mesh, and for its default basis. A larger basis can still change or remove a faint maximum."}, "notes": ["Sites are numbered by element in the order of the structure's list, and are given only where an element's atoms differ by 0.05 e or more.", "A Bader charge is not an oxidation state: in a salt it's usually smaller, and in an alloy it also counts how the atoms share the space.", "Our own script averages the atoms' charges, and gives any maximum of the density on a bond between two like atoms of a non-metal or metalloid to those atoms.", "Electrons between the atoms, as in an electride, count as an atom's unless the density has a maximum there.", "The remaining notes are on the crystal's structure and ground state.", "r²SCAN can give a metal moments that are too large, or that the real one lacks, and can choose the wrong order."], "values": {"mean_charges_e": {"Y": 0.99, "Cu": -1.83, "Ag": -1.73}, "charges_of_unlike_sites_e": {"Y1": 0.96, "Y2": 1.02}, "mean_basin_volumes_Å3": {"Y": 22.9, "Cu": 29.0, "Ag": 32.2}, "electrons_outside_the_atoms_per_formula_unit": 0.39}, "structure": {"cell": {"a": 3.555, "c": 12.416}, "sites": [["Y", "2g", 0, 0, 0.35], ["Y", "2h", 0.5, 0.5, 0.1353], ["Cu", "1a", 0, 0, 0], ["Ag", "1d", 0.5, 0.5, 0.5]], "relaxed_in": "r²SCAN", "starting_structure": "a calculated one from the Alexandria database"}, "ground_state": {"method": "r²SCAN", "program": "dft", "energy_above_hull_meV_per_atom": 46, "magnetic_order": "antiferromagnetic"}, "notes_on_the_results": {"notes": ["The density has maxima away from the nuclei, whose 0.39 electrons per formula unit belong to no atom.", "Those maxima are faint: on the way to a nearby nucleus the density falls by at most 0.24%. The charges of a formula unit's atoms add up to the electrons outside the atoms, and so depend on them too.", "No other run in this record confirms LAPW's figures.", "The LAPW run was spin-polarised, and its cell of 6 atoms ended with an absolute magnetisation of 2.12 μB, for the first analysis's 2.11.", "The basins leave out 2% of the cell, where the density is under 0.001 electrons per bohr³ or belongs to no atom."]}, "run_times": {"this_property": ["r²SCAN single point with Bader charges (6 atoms, 588 k-points, spin-polarised): 2.4 min on 4 vCPUs (AMD EPYC).", "r²SCAN all-electron LAPW single point with Bader charges (6 atoms, 588 k-points, spin-polarised): 4.4 min on 4 vCPUs (Intel Xeon).", "Together these used 27 vCPU-minutes."]}}